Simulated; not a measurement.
{"formula": "Ag2Cd3Cl8", "space_group": "C2/m", "property": "orbital make-up of the electronic states", "method": {"name": "r²SCAN+rVV10, with Löwdin's projections of the states", "program": "our DFT code", "known_error": "In our tests on 61 crystals, our DFT code and VASP agreed within 0.05 eV on a centre and 1 point on a share nine times in ten, but another choice of orbitals often changes a share by 10 to 60% of itself, and typically moves a centre by 0.1 eV, or by 0.3 for an early metal's d and 0.7 for a metal's p."}, "notes": ["Our DFT code projects the states on free atoms' orbitals, made orthogonal by Löwdin's method, and our own script averages over energy, so counts and shares are approximate.", "A shell's centre is the mean energy of the middle 80% of its filled states, over all its element's atoms, and its marks are the means around their 10% and 90% points. Its count includes its share of the bonds, so a formally empty shell has one too.", "In our tests against measurement (in arXiv:1505.05245 and arXiv:2007.11150), r²SCAN put the d states of Zn and Cd 1.6 to 3.2 eV too high.", "Energies are from the valence-band top, and states are counted down to −12 eV, or −17 for Cd 4d and Cl 3p. A shell may have gaps between its marks, so its centre is a mean and needn't be a level. Weight in a distant band can pull a mark far out, and the centre too.", "The shares of the highest filled and the lowest empty state are means over any states that are degenerate with them. Those within 0.3 eV can differ, since a flatter band nearby can outweigh that state.", "The remaining notes are on the crystal's structure and ground state.", "r²SCAN+rVV10 puts Cu's and Ag's filled d levels too high, so such a compound's gap is typically 1 to 2 eV too narrow, and can close."], "caution": "Some of these results are doubtful; see the notes after them.", "structure": {"cell": {"a": 12.588, "b": 7.905, "c": 6.826, "beta": 112.28}, "sites": [["Ag", "4i", 0.3727, 0, 0.9148], ["Cd", "2a", 0, 0, 0], ["Cd", "4h", 0, 0.2515, 0.5], ["Cl", "4i", 0.1251, 0, 0.7531], ["Cl", "4i", 0.3709, 0, 0.2818], ["Cl", "8j", 0.1214, 0.2263, 0.2675]], "relaxed_in": "r²SCAN+rVV10", "starting_structure": "a calculated one from the Alexandria database"}, "values": {"filled_shells": {"Ag 4d": {"electrons_per_atom": 9.9, "centre_eV": -1.58, "lower_mark_eV": -3.2, "upper_mark_eV": -0.3}, "Cd 4d": {"electrons_per_atom": 10.0, "centre_eV": -7.19, "lower_mark_eV": -7.4, "upper_mark_eV": -6.6}, "Cl 3p": {"electrons_per_atom": 5.6, "centre_eV": -2.31, "lower_mark_eV": -4.1, "upper_mark_eV": -0.6}}, "shares_within_0.3_eV_of_the_valence_band_top_percent": {"Ag 4d": 50, "Cl 3p": 47, "Cd 4d": 1, "the rest": 2}, "shares_within_0.3_eV_of_the_conduction_band_bottom_percent": {"Cl 3p": 12, "Ag 4d": 1, "the rest": 87}, "shares_of_the_highest_filled_state_percent": {"Ag 4d": 54, "Cl 3p": 43, "Cd 4d": 1, "the rest": 2}, "shares_of_the_lowest_empty_state_percent": {"Cl 3p": 9, "Ag 4d": 1, "the rest": 90}}, "ground_state": {"method": "r²SCAN+rVV10", "program": "our DFT code", "energy_above_hull_meV_per_atom": 16, "magnetic_order": "none"}, "notes_on_the_results": {"notes": ["The rest of the states lies in shells that aren't named, such as most elements' outer s, or in no orbital, as between the atoms. At the conduction-band bottom it is so large that the named shells are a poor description. Most metals' empty p shells aren't projected on, so their neighbours' counts and shares take in part of that weight."]}, "run_times": {"this_property": ["Our DFT code, r²SCAN+rVV10 single point with density of states (13 atoms, 4×4×4 k-mesh, 9×9×9 k-mesh for the density of states): 31 s on 16 vCPUs (AMD EPYC)."]}}